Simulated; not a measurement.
{"formula": "CuAlS2", "space_group": "P-4m2", "property": "effective masses", "method": {"name": "r²SCAN without spin–orbit coupling or phonons, as the bare bands' conductivity masses, averaged over each edge's carriers at 300 K", "program": "The DFT code and BoltzTraP2 26.3.1", "known_error": "In our tests against HSE06 with spin–orbit coupling, r²SCAN's mean masses were 8% off for the electrons of 12 semiconductors and 13% off for the holes of nine, which were mostly too light."}, "notes": ["A carrier's mass is the harmonic mean over directions.", "The distance to the next band is the least at one k-point, among the states within 0.1 eV of the edge.", "Spin–orbit coupling splits a degenerate valence top, and can make the holes' density-of-states mass lighter.", "The remaining notes are on the crystal's structure and ground state.", "r²SCAN puts Cu's and Ag's filled d levels too high, so such a compound's gap is typically 0.6 to 1.1 eV too narrow, and can close."], "structure": {"cell": {"a": 3.709, "c": 5.326}, "sites": [["Cu", "1a", 0, 0, 0], ["Al", "1c", 0.5, 0.5, 0.5], ["S", "2g", 0, 0.5, 0.2529]], "relaxed_in": "r²SCAN", "starting_structure": "a calculated one from the Open Quantum Materials Database"}, "values": {"electron_mass_mₑ": 0.27, "electron_masses_by_direction_mₑ": {"in the ab plane": 0.25, "along c": 0.35}, "electron_density_of_states_mass_mₑ": 0.27, "effective_density_of_conduction_states_at_300_K_per_cm3": 3.5e+18, "conduction_bottom_at": "Γ", "distance_to_the_next_conduction_band_eV": 0.34, "hole_mass_mₑ": 1.2, "hole_masses_by_direction_mₑ": {"in the ab plane": 1.1, "along c": 1.3}, "hole_density_of_states_mass_mₑ": 2.1, "effective_density_of_valence_states_at_300_K_per_cm3": 7.8e+19, "valence_top_at": "Γ", "distance_to_the_next_valence_band_eV": 0.0}, "measured": ["Measured on CuAlS2 (I-42d): electron mass 0.12 m_e (single crystal, exciton reflectivity analysis).", "Measured on CuAlS2 (I-42d): hole mass 1.1 m_e (single crystal, heavy holes, topmost valence band V1, from exciton translation mass 1.0-1.3, exciton reflectivity analysis)."], "ground_state": {"method": "r²SCAN", "program": "dft", "energy_above_hull_meV_per_atom": 13, "magnetic_order": "none"}, "notes_on_the_results": {"notes": ["Two bands meet at the valence top.", "The remaining notes are on the crystal's structure and ground state.", "The crystal lies 13 meV per atom above another structure of this formula, a measured one (COD 9009930) in space group I-42d."]}, "run_times": {"this_property": ["r²SCAN single point with band energies, 6 runs (4 atoms, 108 k-points): from 4 s (bands at 84 k-points) to 8 s (bands at 320 k-points) on 4 vCPUs (AMD EPYC), summing to 36 s.", "BoltzTraP2, band interpolation and Boltzmann transport (4 atoms, 4 bands, 535 irreducible k-points): 34 s on 4 vCPUs (AMD EPYC).", "Together these used 4.7 vCPU-minutes."]}}